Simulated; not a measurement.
{"formula": "CsNbN2", "space_group": "Fd-3m", "property": "refractive index and optical absorption", "method": {"name": "r²SCAN by independent particles, moved to HSE06's gap, without excitons, local fields, phonons or spin–orbit coupling", "program": "dft", "known_error": "In our tests on 54 crystals with direct gaps over 1.2 eV, it missed the refractive index measured below the gap by 3% on average, while Abbe numbers were about a quarter too high, and absorption near the edge was often only half the measured."}, "notes": ["The onsets share the error of HSE06's gap. In our tests on 150 semiconductors to which it gave 1 to 4 eV, HSE06 missed the measured gap by 0.3 eV on average, and was up to about 1 eV too narrow in ionic ones.", "The remaining notes are on the crystal's structure and ground state.", "A real form can lie above another if it is made at high pressure or temperature. DFT can also misrank two forms, as r²SCAN puts rutile above anatase, and hcp Co above bcc.", "The gap in r²SCAN is typically 20 to 30% too narrow, by our tests."], "caution": "Some of these results are doubtful; see the notes after them.", "structure": {"origin_choice": 2, "cell": {"a": 8.894}, "sites": [["Cs", "8a", 0.125, 0.125, 0.125], ["Nb", "8b", 0.375, 0.375, 0.375], ["N", "16d", 0.5, 0.5, 0.5]], "relaxed_in": "r²SCAN", "starting_structure": "a calculated one from the Materials Project"}, "values": {"refractive_index_at_long_wavelengths": 2.46, "electronic_permittivity": 6.07, "refractive_index_at_589_nm": 2.75, "abbe_number": null, "onset_of_direct_absorption_at_1_per_μm_eV": 2.59, "onset_above_band_gap_eV": 0.02, "onset_of_direct_absorption_at_10_per_μm_eV": 2.87, "direct_absorption_at_589_nm_per_μm": 0, "efficiency_of_an_ideal_solar_cell_0.5_μm_thick_by_direct_absorption_percent": 10.7}, "ground_state": {"method": "r²SCAN", "program": "dft", "energy_above_hull_meV_per_atom": 9, "magnetic_order": "none"}, "notes_on_the_results": {"notes": ["Every transition is moved up by 0.56 eV, which makes the least direct gap 2.58 eV, as in HSE06. That is also its band gap, to within 0.02 eV.", "The transition across r²SCAN's least direct gap, at Γ, is allowed: its Kane energy 2|p|²/m is 3.87 eV, as a mean over polarisations. Several states lie at each end, and the Kane energy is summed over those at one end.", "Up to 10 eV, the mean ε₂, smoothed, has 5 peaks, of which the lowest in energy and the most prominent are 9.1 at 4.0 eV, 4.9 at 6.8 eV, 5.5 at 7.8 eV and 5.4 at 8.7 eV.", "The index rises by 0.4168 from 656 to 486 nm, for an Abbe number of 4.2, which doesn't count, since the crystal absorbs at or near those wavelengths.", "Sunlight (AM1.5G) offers 5.4 mA/cm² above the band gap of 2.57 eV, of which a film 500 nm thick on a mirror, with no reflection at its front, absorbs 5.1. With only the radiative loss of a perfect absorber with that gap, a film's efficiency would be 10.7%.", "The remaining notes are on the crystal's structure and ground state.", "The crystal lies 9 meV per atom above another structure of this formula, one from the Materials Project in space group Pbca."]}, "run_times": {"this_property": ["HSE06 single point (8 atoms, 4×4×4 k-mesh): 7 s on 16 vCPUs (AMD EPYC).", "r²SCAN single point with independent-particle optics, 2 runs (8 atoms, 5×5×5 k-mesh): 8 s (1 k-point for the optics, 24 empty bands) and 40 s (44 empty bands) on 4 vCPUs (AMD EPYC).", "Together these used 5.1 vCPU-minutes."]}}